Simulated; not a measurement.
{"formula": "CsPbBr3", "space_group": "Pnma", "property": "relaxed structure and ground state", "method": {"name": "MS2", "program": "VASP 6.6.1", "in_general": "The crystal is relaxed with density functional theory in VASP, a plane-wave PAW code, using MS2, a meta-GGA functional, with spin. DFT starts from a learned potential's guess (PET-MAD or PET-OMat) where that lies near the starting structure, and from the starting structure too where the guess goes far. A few collinear magnetic orders are tried wherever a moment survives, and the relaxation keeps the starting symmetry unless such an order lowers it. All this is at 0 K, for perfectly ordered crystals, without zero-point energy, spin–orbit coupling, a Hubbard U or long-range dispersion forces. VASP gives the energies, forces and stresses, and our own optimiser moves the atoms and the cell, with the stress corrected for the finite cutoff. In our tests, runs on one structure settled in states up to 0.17 eV per atom apart, and volumes were up to 8% too small.", "caveats": ["Spin–orbit coupling, which is left out, may narrow this gap. In our tests on 186 insulators with lead, pooled over methods from PBE and r²SCAN to hybrids and G₀W₀, it took 0.3 eV off the gap in the median, and up to 1.4."]}, "structure": {"cell": {"a": 8.428, "b": 11.765, "c": 8.112}, "sites": [["Cs", "4c", 0.0586, 0.25, 0.4827], ["Pb", "4a", 0, 0, 0], ["Br", "4c", 0.4909, 0.25, 0.5646], ["Br", "8d", 0.2057, 0.5341, 0.7026]], "relaxed_in": "MS2", "starting_structure": "a measured one from the Crystallography Open Database", "before_relaxation": {"space_group": "Pnma", "cell": {"a": 8.244, "b": 11.735, "c": 8.198}, "sites": [["Cs", "4c", 0.031, 0.25, 0.493], ["Pb", "4a", 0, 0, 0], ["Br", "4c", 0.4963, 0.25, 0.5455], ["Br", "8d", 0.2065, 0.5239, 0.7061]]}}, "values": {"volume_Å3_per_atom": 40.22, "density_g_per_cm3": 4.79, "formation_energy_eV_per_atom": -1.339, "band_gap_eV": 2.11, "least_direct_gap_eV": 2.11, "magnetic_order": "none"}, "measured": ["Measured at an unlisted temperature: a = 8.244 Å, b = 11.735 Å and c = 8.198 Å (Stoumpos et al., Crystal Growth & Design, 2013; COD 4510745). The relaxed volume is 1.4% larger. In the measured cell, the relaxed fractional coordinates put every atom within 0.25 Å of its measured place."], "notes_on_the_results": {"notes": ["Relaxed CsPbBr₃: space group Pnma, 20 atoms in the primitive cell, 40.22 Å³ per atom, 4.79 g/cm³", "Neighbours: Cs has 9 Br (8 at 3.70 to 3.99 and 1 at 4.48 Å) [1 more Br at 4.83 Å]. Pb has 6 Br (2 at 2.99 and 4 at 3.00 Å) [PbBr₆ octahedron]. Br1 has 2 Pb at 2.99 Å (160° apart) and 3 Cs (1 at 3.70, 1 at 3.72 and 1 at 4.48 Å). Br2 has 2 Pb at 3.00 Å (154° apart) and 3 Cs (1 at 3.70, 1 at 3.94 and 1 at 3.99 Å).", "DFT ends in this structure both from the starting structure and from a learned potential's guess.", "Formation energy: −1.339 eV per atom, from bcc Cs (space group Im-3m), fcc Pb (space group Fm-3m) and solid Br₂ (space group Cmce).", "Magnetism: no moments survive from a start with parallel spins.", "Band gap (MS2): 2.11 eV, direct, at Γ. Spin–orbit coupling, which is left out, may narrow this gap. In our tests on 186 insulators with lead, pooled over methods from PBE and r²SCAN to hybrids and G₀W₀, it took 0.3 eV off the gap in the median, and up to 1.4."]}, "run_times": {"this_calculation": ["VASP, MS2 single point, 2 runs (20 atoms, 8 k-points, spin-polarised, light settings): 8.0 to 9.2 min each on 4 vCPUs.", "The learned potential PET-OMat, finite-difference Hessian to precondition DFT's relaxation, 3 runs (20 atoms): 8 to 10 s each on 4 vCPUs, summing to 28 s.", "VASP, MS2 relaxation, 3 runs (20 atoms): from 7.6 min (24 k-points, 3 steps) to 10 min (4 k-points, 6 steps) on 16 vCPUs, summing to 26 min.", "VASP, MS2 single point with band energies (20 atoms, 18 k-points, bands at 51 k-points): 17 min on 16 vCPUs (AMD EPYC).", "Together these used 13 vCPU-hours."]}}